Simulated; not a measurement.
{"formula": "Ba2Sr3Ge4", "space_group": "P2_1/c", "property": "relaxed structure and formation energy", "method": {"name": "r²SCAN", "program": "dft", "known_error": "On alloys and other crystals with few anions or none in our tests, it missed measured formation enthalpies by 0.05 eV per atom and volumes by 1.5% on average. Its competing phases and elements may have used any of our builds. Put on one zero, their energies agreed within 0.13 meV per atom in nine of ten, but about one magnetic run in fifty ended in another state."}, "notes": ["A learned potential took the relaxation's first steps, and DFT finished it. No distortion of lower symmetry was looked for, except any that an order of spins or orbitals brings, so the crystal may be unstable against one.", "The hull is built from a list of measured and predicted phases of these elements, in the same method. Most of those were relaxed by a learned potential and then loosely by DFT, which in a few left the potential's cell as it was.", "The states at the Fermi level are averaged over about 0.1 eV.", "A label such as Sr1 counts that element's sites, in the structure's order.", "The formation energy is relative to bcc Ba, fcc Sr (ferromagnetic in r²SCAN, unlike the real metal; the moments lower that metal by about 8 meV per Sr atom) and diamond Ge.", "Our list of phases has no other structure of this formula, so none was compared."], "caution": "Some of these results are doubtful; see the notes after them.", "structure": {"cell": {"a": 8.755, "b": 8.502, "c": 8.243, "beta": 103.89}, "sites": [["Ba", "4e", 0.2984, 0.1778, 0.4041], ["Sr", "2a", 0, 0, 0], ["Sr", "4e", 0.2591, 0.6781, 0.244], ["Ge", "4e", 0.0021, 0.6072, 0.8926], ["Ge", "4e", 0.4241, 0.5272, 0.6066]], "relaxed_in": "r²SCAN", "before_relaxation": {"source": "a calculated one from the Alexandria database", "space_group": "P2_1/c", "cell": {"a": 8.77, "b": 8.58, "c": 8.277, "beta": 104.56}, "sites": [["Ba", "4e", 0.3008, 0.177, 0.4081], ["Sr", "2a", 0, 0, 0], ["Sr", "4e", 0.2577, 0.6802, 0.2476], ["Ge", "4e", 0.0022, 0.6073, 0.8923], ["Ge", "4e", 0.425, 0.5256, 0.6104]]}}, "values": {"formation_energy_eV_per_atom": -0.684, "energy_above_hull_meV_per_atom": 17, "cohesive_energy_eV_per_atom": 3.46, "band_gap_eV": 0.0, "states_at_fermi_level_per_eV_per_atom": 0.59, "unenhanced_sommerfeld_coefficient_mJ_per_K2_per_mol_of_atoms": 1.39, "density_g_per_cm3": 4.62, "volume_Å3_per_atom": 33.09, "magnetic_order": "ferromagnetic", "kind_of_order_is_decided_in_this_method": false, "net_moment_μB_per_formula_unit": 1.64, "dimensions_of_bonding": 3, "is_polar": false, "nearest_neighbours_Å": {"Ge–Ge": 2.49, "Sr–Ge": 3.23, "Ba–Ge": 3.4}, "neighbours": {"Ba": "6 Ge at 3.40 to 3.63 Å and 3 Sr (1 at 3.99, 1 at 4.00 and 1 at 4.19 Å)", "Sr1": "6 Ge (2 at 3.36, 2 at 3.46 and 2 at 3.61 Å), 4 Sr (2 at 3.77 and 2 at 3.81 Å) and 4 Ba (2 at 3.99 and 2 at 4.00 Å)", "Sr2": "6 Ge at 3.23 to 3.35 Å, 2 Sr at 3.77 and 3.81 Å and 1 Ba at 4.19 Å", "Ge1": "1 Ge at 2.55 Å, 5 Sr at 3.27 to 3.46 Å and 3 Ba (1 at 3.49, 1 at 3.53 and 1 at 3.63 Å)", "Ge2": "1 Ge at 2.49 Å, 4 Sr at 3.23 to 3.61 Å and 3 Ba (1 at 3.40, 1 at 3.46 and 1 at 3.51 Å)"}, "lowest_mixture_of_other_formulas": [{"formula": "SrGe", "space_group": "Cmcm", "share_of_atoms": 0.444, "formation_energy_eV_per_atom": -0.721, "structure_is_from": "the Materials Project"}, {"formula": "BaSrGe", "space_group": "Pnma", "share_of_atoms": 0.333, "formation_energy_eV_per_atom": -0.663, "structure_is_by_analogy": true}, {"formula": "BaGe", "space_group": "Cmcm", "share_of_atoms": 0.222, "formation_energy_eV_per_atom": -0.719, "structure_is_from": "the Materials Project"}], "energy_above_that_mixture_meV_per_atom": 17}, "notes_on_the_results": {"notes": ["The relaxed crystal is itself among the listed phases, one from Alexandria.", "The magnetic order is undecided, since a rougher run with opposed spins, which are slight within the atomic spheres, ended near or below parallel spins and wasn't followed up. DFT often gives a metal weak moments that the real one lacks, so this one's may not be real."]}, "run_times": {"relaxation_and_ground_state": ["The learned potential PET-MAD, first guess at the structure, which DFT may not use (18 atoms): 28 s on 4 vCPUs (AMD EPYC).", "r²SCAN single point, 12 runs: from 8 s (18 atoms, 60 k-points, light settings) to 59 s (18 atoms, 60 k-points, spin-polarised, light settings) on 16 vCPUs, summing to 5.7 min.", "r²SCAN relaxation, 2 runs (18 atoms, 72 k-points): 27 s (5 steps) and 66 s (spin-polarised, 6 steps) on 16 vCPUs.", "r²SCAN single point with band energies, 3 runs (18 atoms, 150 k-points, spin-polarised): from 61 s (bands at 50 k-points) to 1.7 min (bands at 133 k-points) on 16 vCPUs (AMD EPYC), summing to 3.8 min.", "Together these used 3.0 vCPU-hours."]}}